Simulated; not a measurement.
{"formula": "Ni3Zn4", "space_group": "P6_3/m", "property": "electric field gradients and quadrupole couplings", "method": {"name": "r²SCAN", "program": "our DFT code", "known_error": "In our tests on 74 crystals, 83 quadrupole couplings of various elements lay typically 10% from the measured ones, and within 25% four times in five, though small ones can be far off."}, "notes": ["The gradients are for atoms at rest. Vzz is the tensor's principal value of largest size. A coupling is the size of eQVzz/h, for the isotope's tabulated quadrupole moment Q (Stone, IAEA, INDC(NDS)-0833, 2021). A site's number counts its element's sites in the structure's order.", "The gradient at Ni is less sure than the known error says. In our repeats of gradients over 0.3 × 10²¹ V/m² that passed our other checks, our DFT code's and VASP's sizes differed by over a quarter at 17 of 48 sites of Ni and 12 of 44 of Ir, against 4% of all others."], "caution": "Some of these results are doubtful; see the notes after them.", "structure": {"cell": {"a": 6.819, "c": 4.152}, "sites": [["Ni", "6h", 0.4741, 0.098, 0.25], ["Zn", "2c", "1/3", "2/3", 0.25], ["Zn", "6h", 0.0428, 0.7923, 0.25]], "relaxed_in": "r²SCAN", "starting_structure": "a calculated one from the Open Quantum Materials Database"}, "values": {"sites": {"Ni": {"Vzz_1e21_V_per_m2": 0.61, "asymmetry": 0.46, "isotope": "61Ni", "quadrupole_coupling_size_MHz": 2.39, "highest_NQR_line_MHz": 1.24}, "Zn1": {"Vzz_1e21_V_per_m2": -1.59, "asymmetry": 0.0, "Vzz_axis": "along c", "isotope": "67Zn", "quadrupole_coupling_size_MHz": 4.7, "highest_NQR_line_MHz": 1.41}, "Zn2": {"Vzz_1e21_V_per_m2": -1.76, "asymmetry": 0.97, "isotope": "67Zn", "quadrupole_coupling_size_MHz": 5.2, "highest_NQR_line_MHz": 1.38}}}, "ground_state": {"method": "r²SCAN", "program": "our DFT code", "energy_above_hull_meV_per_atom": 67, "magnetic_order": "none"}, "notes_on_the_results": {"notes": ["At Ni, a coarser mesh of k-points may change the gradient by up to a quarter, or by 0.04 × 10²¹ V/m² where it is small.", "Where the asymmetry is near 1, Vzz's sign and axis say little."]}, "run_times": {"this_property": ["Our DFT code, r²SCAN single point with electric field gradients, 2 runs (14 atoms): 12 s (1,500 k-points) and 12 s (768 k-points) on 16 vCPUs (AMD EPYC)."]}}